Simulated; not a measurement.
{"formula": "C14H12N2O4", "space_group": "P-1", "property": "electric field gradients and quadrupole couplings", "method": {"name": "r²SCAN+rVV10", "program": "dft", "known_error": "In our tests on 74 crystals, 83 quadrupole couplings of various elements lay typically 10% from the measured ones, and within 25% four times in five, though small ones can be far off."}, "notes": ["The gradients are for atoms at rest. Vzz is the tensor's principal value of largest size. A coupling is the size of eQVzz/h, for the isotope's tabulated quadrupole moment Q (Stone, IAEA, INDC(NDS)-0833, 2021). A site's number counts its element's sites in the structure's order.", "Our tests had no ²H, and no ¹⁴N in a molecule. Where water or a CH₃, NH₃ or NH₄ group turns, a measured coupling is an average, and can be far smaller.", "The remaining notes are on the crystal's structure and ground state.", "In a crystal of molecules, the gap in r²SCAN+rVV10 was typically 35 to 45% narrower than by G₀W₀ in our tests."], "structure": {"cell": {"a": 3.69, "b": 7.848, "c": 10.603, "alpha": 73.91, "beta": 86.92, "gamma": 80.39}, "sites": [["C", "2i", -0.014, 0.4549, 0.2185], ["C", "2i", 0.0593, 0.6917, 0.675], ["C", "2i", 0.1057, 0.2105, 0.8777], ["C", "2i", 0.112, 0.1216, 0.3263], ["C", "2i", 0.1632, 0.3736, 0.7729], ["C", "2i", 0.3596, 0.353, 0.6614], ["C", "2i", 0.3972, 0.5069, 0.5608], ["H", "2i", 0.0962, 0.9651, 0.6642], ["H", "2i", 0.1546, 0.8805, 0.9646], ["H", "2i", 0.1415, 0.4355, 0.1327], ["H", "2i", 0.2733, 0.1177, 0.2378], ["H", "2i", 0.2898, 0.0643, 0.4117], ["H", "2i", 0.4775, 0.2218, 0.6512], ["O", "2i", 0.1126, 0.7606, 0.026], ["O", "2i", 0.2506, 0.0597, 0.8716], ["N", "2i", 0.2483, 0.6717, 0.5675]], "relaxed_in": "r²SCAN+rVV10", "starting_structure": "a measured one from the Crystallography Open Database"}, "values": {"sites": {"C1": {"Vzz_1e21_V_per_m2": 2.96, "asymmetry": 0.07}, "C2": {"Vzz_1e21_V_per_m2": 3.21, "asymmetry": 0.5}, "C3": {"Vzz_1e21_V_per_m2": 3.79, "asymmetry": 0.8}, "C4": {"Vzz_1e21_V_per_m2": 0.79, "asymmetry": 0.31}, "C5": {"Vzz_1e21_V_per_m2": 2.64, "asymmetry": 0.7}, "C6": {"Vzz_1e21_V_per_m2": 3.26, "asymmetry": 0.12}, "C7": {"Vzz_1e21_V_per_m2": 2.69, "asymmetry": 0.43}, "H1": {"Vzz_1e21_V_per_m2": 2.81, "asymmetry": 0.04, "isotope": "2H", "quadrupole_coupling_size_MHz": 0.194, "highest_NQR_line_MHz": 0.148}, "H2": {"Vzz_1e21_V_per_m2": 2.19, "asymmetry": 0.17, "isotope": "2H", "quadrupole_coupling_size_MHz": 0.152, "highest_NQR_line_MHz": 0.12}, "H3": {"Vzz_1e21_V_per_m2": 2.87, "asymmetry": 0.06, "isotope": "2H", "quadrupole_coupling_size_MHz": 0.198, "highest_NQR_line_MHz": 0.152}, "H4": {"Vzz_1e21_V_per_m2": 2.8, "asymmetry": 0.03, "isotope": "2H", "quadrupole_coupling_size_MHz": 0.194, "highest_NQR_line_MHz": 0.147}, "H5": {"Vzz_1e21_V_per_m2": 2.8, "asymmetry": 0.04, "isotope": "2H", "quadrupole_coupling_size_MHz": 0.194, "highest_NQR_line_MHz": 0.147}, "H6": {"Vzz_1e21_V_per_m2": 2.88, "asymmetry": 0.02, "isotope": "2H", "quadrupole_coupling_size_MHz": 0.199, "highest_NQR_line_MHz": 0.15}, "O1": {"Vzz_1e21_V_per_m2": 12.2, "asymmetry": 0.16, "isotope": "17O", "quadrupole_coupling_size_MHz": 7.54, "highest_NQR_line_MHz": 2.25}, "O2": {"Vzz_1e21_V_per_m2": -13.3, "asymmetry": 0.36, "isotope": "17O", "quadrupole_coupling_size_MHz": 8.21, "highest_NQR_line_MHz": 2.4}, "N": {"Vzz_1e21_V_per_m2": -10.0, "asymmetry": 0.29, "Vzz_axis": "at 59° to its shortest bond (to C)", "isotope": "14N", "quadrupole_coupling_size_MHz": 4.96, "highest_NQR_line_MHz": 4.08}}}, "ground_state": {"method": "r²SCAN+rVV10", "program": "dft", "energy_above_hull_meV_per_atom": 181, "magnetic_order": "none"}, "notes_on_the_results": {"notes": ["By Löwdin's projections, N's p orbital along the axis of Vzz holds 1.62 electrons, and the two across it 1.14 each on average. These counts move charge from anions to cations, so they compare only between sites with like neighbours, and to about 0.03 electron. In our tests such counts followed large changes of a gradient, but not always those of about 10%.", "The remaining notes are on the crystal's structure and ground state.", "Its volume ends 6% smaller than in the measured structure from which it began. The calculation leaves out thermal and zero-point expansion."]}, "run_times": {"this_property": ["r²SCAN+rVV10 single point with electric field gradients (32 atoms, 150 k-points): 15 s on 16 vCPUs (AMD EPYC).", "r²SCAN+rVV10 single point (32 atoms, 150 k-points): 10 s on 16 vCPUs (AMD EPYC).", "Together these used 6.7 vCPU-minutes."]}}